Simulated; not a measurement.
{"formula": "LiNbO3", "space_group": "R3c", "property": "a dopant's or impurity's charge states, levels and formation energy", "of": {"defect": "Mo on Nb's site"}, "series": ["Guests on Nb's site in LiNbO3 (R3c)", "Mo on Nb's site in different crystals"], "results": {"r²SCAN": {"method": {"name": "r²SCAN supercell at one k-point, searched from several starting structures in PBEsol, corrected for its size, and set against HSE06's band edges, with the energies of the states that are stable or nearly so from a larger supercell of 190 atoms", "program": "VASP 6.6.1 for the supercells and the alignment of the band edges, and our DFT code for the host's permittivities, gap in HSE06 and competing phases, with our own scripts for the search, the relaxations and the size correction", "known_error": "As it's run here, against 33 measured levels of 4d and 5d metals on a site (21 in Si or Ge), this method was 0.18 eV off on average, or 14% of the gap (35% at worst), and mostly too high, where guessing mid-gap is 26% off. Any that it didn't find in the gap (5) count as at its edge. That passed our mark. The tests of the method as it's run here weren't blind: the calculation, and our rules for which values count, were refined after results on those cases had been seen, though nothing was fitted to them. Formation energies were checked only for 8 interstitial 3d metals in Si, and were 0.43 eV (16%) from measured ones on average, and mostly too low.", "formation_energies": "They are VASP's, all raised by 0.64 eV, which is our DFT code's difference from it on single points at a charge of +1, each with its own elements. That is because VASP's PAW files here are lighter. The codes' difference can change with the guest's valence and bonds, so at another charge most of that shift may not apply."}, "values": {"host_band_gap_in_HSE06_eV": 5.03, "stable_charges": [1, 0, -1, -2], "transition_levels": [{"charges": "+1/0", "above_valence_band_eV": 3.73, "below_conduction_band_eV": 1.3}, {"charges": "0/-1", "above_valence_band_eV": 3.9, "below_conduction_band_eV": 1.13}, {"charges": "-1/-2", "above_valence_band_eV": 4.05, "below_conduction_band_eV": 0.98}], "formation_energy_with_fermi_level_at_valence_band_top_eV": {"+1": -3.04, "0": 0.69, "-1": 4.59, "-2": 8.65}, "formation_energy_with_fermi_level_in_mid_gap_eV": -0.52, "growth_for_these_energies": {"favours_the_defect": "most", "chemical_potentials_from_elements_at_0_K_eV": {"Mo": -0.58, "Nb": -3.27}, "in_equilibrium_with": ["solid MoO₂ from the Materials Project", "solid Li₂MoO₄ from the Materials Project"]}, "unpaired_electrons": {"+1": 0, "0": 1, "-1": 2, "-2": 3}, "capture_of_a_carrier": {"charge_before": 0, "captures": "hole", "zero_phonon_line_eV": 3.73, "relaxation_energy_eV": 1.0, "mean_phonon_energy_meV": 80, "huang_rhys_factor": 12.4, "classical_barrier_to_nonradiative_capture_eV": 1.87, "emission_peak_if_radiative_eV": 2.73, "emission_width_at_300_K_eV": 0.7}}, "bader_charges": {"method": "Bader's partition of r²SCAN's density in our DFT code, on VASP's structures and spins, in units of e. They are usually much smaller than formal charges.", "by_the_cell's_charge": {"+1": {"guest": 2.89, "atom_that_it_replaces": 2.87, "nearest_neighbours": [{"element": "O", "count": 6, "mean_charge": -1.16, "in_the_perfect_crystal": -1.26}]}, "0": {"guest": 2.66, "atom_that_it_replaces": 2.87, "nearest_neighbours": [{"element": "O", "count": 6, "mean_charge": -1.21, "in_the_perfect_crystal": -1.26}]}, "−1": {"guest": 2.42, "atom_that_it_replaces": 2.87, "nearest_neighbours": [{"element": "O", "count": 6, "mean_charge": -1.24, "in_the_perfect_crystal": -1.26}]}, "−2": {"guest": 2.16, "atom_that_it_replaces": 2.87, "nearest_neighbours": [{"element": "O", "count": 6, "mean_charge": -1.26, "in_the_perfect_crystal": -1.26}]}}}, "second_code": {"method": "Our DFT code repeated the stable states in r²SCAN as single points on VASP's structures and spins, with its own PAW files and its own energies of the elements. It then searched each for a lower electronic state, with the spin free and the atoms held. The structures, the band edges, any change in a larger supercell and any hydrogen-like estimate are taken from the first calculation, so those aren't checked.", "levels_above_valence_band": {"(+1/0)": {"VASP_eV": 3.73, "dft_eV": 3.7, "difference_as_percent_of_the_gap": -0.5}, "(0/−1)": {"VASP_eV": 3.9, "dft_eV": 3.88, "difference_as_percent_of_the_gap": -0.4}, "(−1/−2)": {"VASP_eV": 4.05, "dft_eV": 4.04, "difference_as_percent_of_the_gap": -0.3}}, "formation_energy_from_the_elements_in_mid_gap": {"dft_eV": 2.17, "difference_as_percent": 42.3}, "search_by_charge": {"+1": "It found no state more than 0.05 eV lower.", "0": "It found no state more than 0.05 eV lower.", "−1": "It found no state more than 0.05 eV lower.", "−2": "It found no state more than 0.05 eV lower."}}, "g0w0": {"method": "Our DFT code ran G₀W₀ from r²SCAN, without spin–orbit coupling, on the host's own cell, with a k-mesh of 3×3×3, and on the defect's closed shells, with the supercell's 80 sites and one k-point. A closed shell's quasiparticle gives the level with the atoms held, and our own code corrects that for the cell's size, taking its charge as a point. VASP's energy of the relaxation that follows is added where an electron leaves, and subtracted where one arrives. A level that takes several electrons at once is the mean of its steps. These levels weren't converged in the cell's size or checked against measurements, and a d or f level can depend strongly on the functional from which G₀W₀ starts.", "host's_gap_eV": 5.3, "levels": {"(+1/0)": {"r²SCAN's_level_as_percent_of_HSE06's_gap": 74, "G₀W₀'s_level_above_its_valence_band_eV": 3.76, "as_percent_of_its_gap": 71, "steps": [{"from_charge": 1, "to_charge": 0, "G₀W₀'s_level_with_the_atoms_held_eV": 4.54, "r²SCAN's_relaxation_energy_eV": 0.78}]}}}}, "HSE06": {"method": {"name": "HSE06 supercell at one k-point, with the atoms relaxed from where r²SCAN left them after a search in PBEsol, and corrected for its size, with r²SCAN's changes of energy in a larger supercell of 190 atoms", "program": "Our DFT code, after the semilocal runs in VASP 6.6.1, with our own scripts for the search, the relaxations and the size correction", "known_error": "As it's run here, against 33 measured levels of 4d and 5d metals on a site (21 in Si or Ge), this method was 0.12 eV off on average, or 10% of the gap (32% at worst), and mostly too high, where guessing mid-gap is 26% off. Any that it didn't find in the gap (6) count as at its edge. That passed our mark. The tests of the method as it's run here weren't blind: the calculation, and our rules for which values count, were refined after results on those cases had been seen, though nothing was fitted to them."}, "values": {"host_band_gap_eV": 5.13, "stable_charges": [1, 0, -1, -2], "transition_levels": [{"charges": "+1/0", "above_valence_band_eV": 3.56, "below_conduction_band_eV": 1.57}, {"charges": "0/-1", "above_valence_band_eV": 3.8, "below_conduction_band_eV": 1.33}, {"charges": "-1/-2", "above_valence_band_eV": 4.0, "below_conduction_band_eV": 1.13}], "capture_of_a_carrier": {"charge_before": 0, "captures": "hole", "zero_phonon_line_eV": 3.56, "relaxation_energy_eV": 1.2, "mean_phonon_energy_meV": 84, "huang_rhys_factor": 14.3, "classical_barrier_to_nonradiative_capture_eV": 1.16, "emission_peak_if_radiative_eV": 2.36, "emission_width_at_300_K_eV": 0.78}}}, "DD-RSH-CAM": {"method": {"name": "DD-RSH-CAM supercell at one k-point, with the atoms relaxed from where r²SCAN left them after a search in PBEsol, and corrected for its size, with r²SCAN's changes of energy in a larger supercell of 190 atoms", "program": "Our DFT code, after the semilocal runs in VASP 6.6.1, with our own scripts for the search, the relaxations and the size correction", "known_error": "As it's run here, against 31 measured levels of 4d and 5d metals on a site (21 in Si or Ge), this method was 0.17 eV off on average, or 13% of the gap (32% at worst), and mostly too high, where guessing mid-gap is 25% off. Any that it didn't find in the gap (6) count as at its edge. That passed our mark. It gave no value for 2 more. The tests of the method as it's run here weren't blind: the calculation, and our rules for which values count, were refined after results on those cases had been seen, though nothing was fitted to them."}, "values": {"host_band_gap_eV": 6.19, "stable_charges": [1, 0, -1, -2], "transition_levels": [{"charges": "+1/0", "above_valence_band_eV": 4.05, "below_conduction_band_eV": 2.15}, {"charges": "0/-1", "above_valence_band_eV": 4.28, "below_conduction_band_eV": 1.91}, {"charges": "-1/-2", "above_valence_band_eV": 4.5, "below_conduction_band_eV": 1.69}]}}}, "formation_energy_from_the_elements_in_mid_gap": {"about": "The guest comes from its element at 0 K, and any atom that it replaces returns to its own, so no compound limits their chemical potentials. The Fermi level is in the middle of HSE06's gap, and each method has its own lowest charge there. The elements have r²SCAN's structures and magnetic orders in each method, but for weak moments and moves worth under 0.05 eV, and any change that r²SCAN found in a larger supercell is added in each. Unless it's noted otherwise, the r²SCAN and rev-vdW-DF2 values are VASP's, shifted by our DFT code's difference from it on single points in r²SCAN. The HSE06 value comes from the same code and supercells as its levels, with no dispersion forces. The rev-vdW-DF2 value comes from single points in VASP on r²SCAN's structures and spins, at each charge within 0.5 eV of the lowest in r²SCAN. HSE06's and rev-vdW-DF2's formation energies haven't been checked against measurements. HSE06's value rests on elemental Mo and Nb, and a hybrid is poorly suited to a metal with partly filled d bands. The shift of VASP's values is 0.64 eV upwards.", "r²SCAN": {"program": "VASP, shifted towards our DFT code", "charge": 1, "energy_eV": 2.17}, "HSE06": {"program": "our DFT code", "charge": 1, "energy_eV": 2.48, "by_charge_with_fermi_level_at_valence_band_top_eV": {"+1": -0.08, "0": 3.48, "−1": 7.28, "−2": 11.28}}, "rev-vdW-DF2": {"program": "VASP, shifted towards our DFT code", "charge": 1, "energy_eV": 2.04}, "agreement": {"on_the_sign": "they agree", "spread_eV": 0.44, "spread_as_percent_of_the_mean_size": 20}}, "explaining_quantities": {"about": "These are for the first supercell, and the charges that came out stable, except those whose energy is only an estimate. Each functional relaxes from the last one's structure, and stops once it's predicted to gain under 8 meV more (16 in r²SCAN, after its first step), so distances may be a few hundredths of an Å off its own minimum, or still the last one's. One k-point can split bonds that should be equal, by as much as 6% for a soft centre in a narrow gap, and so a splitting of that size doesn't show a real distortion. A guest's move off its site may be false too. Orbitals are Kohn–Sham ones at the supercell's one k-point, which misses the band edges, and count from that functional's own valence-band top with no correction for the cell's charge, so they aren't transition levels. The nearest atoms needn't all be bonded.", "host_band_edges_on_r²SCAN's_structure_with_the_mean_potentials_aligned": {"r²SCAN": {"valence_band_top_eV": 0.0, "conduction_band_bottom_eV": 3.94}, "HSE06": {"valence_band_top_eV": -0.71, "conduction_band_bottom_eV": 4.32}}, "host_static_permittivity_in_r²SCAN_principal_values": [24.3, 39.6, 39.6], "r²SCAN": {"moments_and_shares": "within VASP's atomic spheres", "nearest_atoms_of_the_replaced_atom_Å": {"O": [1.9, 1.9, 1.9, 2.13, 2.13, 2.14]}, "by_charge": {"+1": {"no_atom_moved_in_this_functional": true, "nearest_atoms_Å": {"O": [1.8, 1.8, 1.8, 2.08, 2.08, 2.09]}, "guest_off_its_site_Å": 0.01, "largest_move_of_a_host_atom_Å": 0.1, "the_cell's_moment_μB": 0, "highest_filled_orbital": {"eV": -0.06, "percent_on_the_guest": 0}, "lowest_empty_orbital": {"eV": 3.33, "percent_on_the_guest": 57}}, "0": {"nearest_atoms_Å": {"O": [1.79, 1.91, 1.91, 2.05, 2.07, 2.09]}, "guest_off_its_site_Å": 0.06, "largest_move_of_a_host_atom_Å": 0.1, "the_cell's_moment_μB": 1, "moment_on_the_guest_μB": 0.73, "highest_filled_orbital": {"eV": 2.67, "percent_on_the_guest": 62}, "lowest_empty_orbital": {"eV": 3.4, "percent_on_the_guest": 58}}, "-1": {"nearest_atoms_Å": {"O": [1.91, 1.92, 2.0, 2.05, 2.06, 2.07]}, "guest_off_its_site_Å": 0.09, "largest_move_of_a_host_atom_Å": 0.12, "the_cell's_moment_μB": 2, "moment_on_the_guest_μB": 1.42, "highest_filled_orbital": {"eV": 2.85, "percent_on_the_guest": 64}, "lowest_empty_orbital": {"eV": 3.5, "percent_on_the_guest": 55}}, "-2": {"nearest_atoms_Å": {"O": [2.01, 2.03, 2.03, 2.05, 2.06, 2.07]}, "guest_off_its_site_Å": 0.14, "largest_move_of_a_host_atom_Å": 0.11, "the_cell's_moment_μB": 3, "moment_on_the_guest_μB": 2.07, "highest_filled_orbital": {"eV": 3.06, "percent_on_the_guest": 62}, "lowest_empty_orbital": {"eV": 3.82, "percent_on_the_guest": 5}}}}, "HSE06": {"moments_and_shares": "Hirshfeld's and Voronoi's, in our DFT code", "nearest_atoms_of_the_replaced_atom_Å": {"O": [1.86, 1.87, 1.87, 2.13, 2.13, 2.14]}, "by_charge": {"+1": {"nearest_atoms_Å": {"O": [1.77, 1.77, 1.78, 2.09, 2.09, 2.09]}, "guest_off_its_site_Å": 0.01, "largest_move_of_a_host_atom_Å": 0.1, "the_cell's_moment_μB": 0, "highest_filled_orbital": {"eV": -0.05, "percent_on_the_guest": 0}, "lowest_empty_orbital": {"eV": 4.54, "percent_on_the_guest": 48}}, "0": {"nearest_atoms_Å": {"O": [1.77, 1.91, 1.91, 2.08, 2.1, 2.1]}, "guest_off_its_site_Å": 0.06, "largest_move_of_a_host_atom_Å": 0.08, "the_cell's_moment_μB": 1, "moment_on_the_guest_μB": 0.75, "highest_filled_orbital": {"eV": 2.54, "percent_on_the_guest": 54}, "lowest_empty_orbital": {"eV": 4.66, "percent_on_the_guest": 49}}, "-1": {"nearest_atoms_Å": {"O": [1.91, 1.92, 2.03, 2.07, 2.08, 2.08]}, "guest_off_its_site_Å": 0.11, "largest_move_of_a_host_atom_Å": 0.11, "the_cell's_moment_μB": 2, "moment_on_the_guest_μB": 1.5, "highest_filled_orbital": {"eV": 2.83, "percent_on_the_guest": 57}, "lowest_empty_orbital": {"eV": 4.83, "percent_on_the_guest": 46}}, "-2": {"nearest_atoms_Å": {"O": [2.05, 2.05, 2.06, 2.08, 2.08, 2.09]}, "guest_off_its_site_Å": 0.16, "largest_move_of_a_host_atom_Å": 0.12, "the_cell's_moment_μB": 3, "moment_on_the_guest_μB": 2.25, "highest_filled_orbital": {"eV": 3.19, "percent_on_the_guest": 58}, "lowest_empty_orbital": {"eV": 5.13, "percent_on_the_guest": 0}}}}, "DD-RSH-CAM": {"moments_and_shares": "Hirshfeld's and Voronoi's, in our DFT code", "nearest_atoms_of_the_replaced_atom_Å": {"O": [1.85, 1.86, 1.86, 2.13, 2.13, 2.13]}, "by_charge": {"+1": {"nearest_atoms_Å": {"O": [1.76, 1.76, 1.76, 2.08, 2.09, 2.09]}, "guest_off_its_site_Å": 0.01, "largest_move_of_a_host_atom_Å": 0.11, "the_cell's_moment_μB": 0, "highest_filled_orbital": {"eV": -0.04, "percent_on_the_guest": 0}, "lowest_empty_orbital": {"eV": 5.64, "percent_on_the_guest": 49}}, "0": {"nearest_atoms_Å": {"O": [1.75, 1.9, 1.9, 2.07, 2.08, 2.09]}, "guest_off_its_site_Å": 0.06, "largest_move_of_a_host_atom_Å": 0.1, "the_cell's_moment_μB": 1, "moment_on_the_guest_μB": 0.78, "highest_filled_orbital": {"eV": 2.48, "percent_on_the_guest": 54}, "lowest_empty_orbital": {"eV": 5.83, "percent_on_the_guest": 47}}, "-1": {"nearest_atoms_Å": {"O": [1.91, 1.92, 2.05, 2.08, 2.09, 2.09]}, "guest_off_its_site_Å": 0.11, "largest_move_of_a_host_atom_Å": 0.12, "the_cell's_moment_μB": 2, "moment_on_the_guest_μB": 1.57, "highest_filled_orbital": {"eV": 2.61, "percent_on_the_guest": 57}, "lowest_empty_orbital": {"eV": 5.86, "percent_on_the_guest": 48}}, "-2": {"nearest_atoms_Å": {"O": [2.07, 2.07, 2.07, 2.1, 2.1, 2.1]}, "guest_off_its_site_Å": 0.16, "largest_move_of_a_host_atom_Å": 0.14, "the_cell's_moment_μB": 3, "moment_on_the_guest_μB": 2.37, "highest_filled_orbital": {"eV": 2.99, "percent_on_the_guest": 61}, "lowest_empty_orbital": {"eV": 6.21, "percent_on_the_guest": 0}}}}}, "structure": {"host": {"relaxed_in": "r²SCAN", "relaxed_by": "our DFT code", "cell": {"a": 5.138, "c": 13.884}, "sites": [["Li", "6a", 0, 0, 0], ["Nb", "6a", 0, 0, 0.2181], ["O", "18b", 0.0448, 0.3435, 0.2812]], "starting_structure": "a measured one from the Crystallography Open Database"}, "defect_in_r²SCAN": {"supercell_vectors_Å": [[-5.138, -8.899, 0.0], [-10.275, 0.0, 0.0], [-5.138, -2.966, -9.256]], "the_16_nearest_atoms_from_the_guest_by_charge_Å": {"+1": [["O", 1.57, -0.16, 0.85], ["O", -0.93, -1.29, 0.83], ["O", -0.66, 1.45, 0.84], ["O", 0.88, 1.25, -1.4], ["O", 0.65, -1.41, -1.4], ["O", -1.54, 0.14, -1.4], ["Li", 0.0, 0.0, -3.03], ["Li", 0.02, 2.97, -0.73], ["Li", -2.58, -1.48, -0.73], ["Li", 2.58, -1.52, -0.72], ["Li", 0.02, -2.98, 1.62], ["Li", 2.57, 1.51, 1.63], ["Li", -2.6, 1.48, 1.62], ["O", 1.9, -2.89, 0.86], ["O", 1.55, 3.09, 0.86], ["O", -3.46, -0.19, 0.87]], "0": [["O", 1.54, -0.18, 0.9], ["O", -0.72, 1.5, 0.94], ["O", -1.07, -1.29, 0.92], ["O", 0.85, 1.27, -1.38], ["O", 0.58, -1.48, -1.33], ["O", -1.58, 0.12, -1.36], ["Li", -0.04, -0.02, -2.98], ["Li", -0.04, 2.93, -0.65], ["Li", 2.52, -1.54, -0.69], ["Li", -2.59, -1.5, -0.66], ["Li", -0.05, -2.96, 1.63], ["Li", 2.53, 1.5, 1.68], ["Li", -2.61, 1.44, 1.65], ["O", 1.53, 3.08, 0.92], ["O", 1.84, -2.91, 0.9], ["O", -3.54, -0.19, 0.94]], "-1": [["O", -0.69, 1.49, 0.98], ["O", 1.64, -0.25, 0.97], ["O", -1.03, -1.34, 1.07], ["O", 0.59, -1.48, -1.28], ["O", 0.94, 1.28, -1.31], ["O", -1.58, 0.12, -1.33], ["Li", 0.0, -0.03, -2.94], ["Li", 0.0, 2.91, -0.62], ["Li", 2.53, -1.51, -0.61], ["Li", -2.56, -1.51, -0.62], ["Li", 2.54, 1.44, 1.67], ["Li", -2.58, 1.42, 1.69], ["Li", -0.01, -2.97, 1.7], ["O", 1.57, 3.07, 0.96], ["O", 1.86, -2.96, 0.97], ["O", -3.51, -0.2, 0.98]], "-2": [["O", -1.03, -1.33, 1.11], ["O", -0.66, 1.58, 1.07], ["O", 1.71, -0.21, 1.08], ["O", 0.64, -1.49, -1.25], ["O", 0.96, 1.31, -1.27], ["O", -1.63, 0.16, -1.27], ["Li", 0.0, 0.0, -2.88], ["Li", 2.54, -1.46, -0.53], ["Li", 0.0, 2.93, -0.54], ["Li", -2.54, -1.48, -0.56], ["Li", -2.54, 1.46, 1.73], ["Li", 0.01, -2.93, 1.76], ["Li", 2.54, 1.48, 1.74], ["O", 1.87, -2.93, 1.03], ["O", -3.48, -0.16, 1.03], ["O", 1.6, 3.11, 1.03]]}}}, "notes": {"on all the methods": ["Charges from +1 to −3 were calculated, in a supercell of 80 atoms whose images lie 10.3 Å apart. There, at one mean-value k-point, away from Γ, VASP relaxed 48 defect structures with PBEsol, and then, with r²SCAN, the best at each charge that the defect held. A relaxation stops, often at its first step in the second functional, once it is predicted to gain under 4 meV more in the first or 8 meV in the second (16 after its first step), and that gain is counted. One that runs out of steps may have up to 50 meV left. The size correction (after Kumagai and Oba) uses a static permittivity of 24 to 40 by axis. Of the structures in PBEsol, 24 began from random distortions, at charges of +1, 0, −1 and −2. Where PBEsol left other forms near the best there, the lowest few were relaxed in r²SCAN too. That stage found no clearly lower state that is counted.", "Only the nearest neighbours are listed, so longer bonds may be left out.", "Every value leaves out spin–orbit coupling, which in r²SCAN narrows the host's gap by 0.04 eV (1%).", "The host was relaxed with its symmetry kept. On a coarser k-mesh that both codes took, VASP's gap with the supercell's PAW files differs from our DFT code's in HSE06 by −0.108 eV (−2.2%), and in DD-RSH-CAM by −0.125 eV (−2.1%). The conduction-band bottom is set by our DFT code's gap, so depths below it from VASP's cells would change by as much against VASP's own.", "DD-RSH-CAM's share of exact exchange comes from the electronic permittivity in r²SCAN, and wasn't made self-consistent. Fitted to the screening in the random-phase approximation on r²SCAN's bands, its inverse range is 1.40 Å⁻¹.", "The search can still miss a lower structure. In 91 settled defects of a random sample, twelve further random starting structures at each charge that they held lowered the least energy at some Fermi level by over 0.1 eV in 11, in r²SCAN's first supercell. The median of those falls was 0.4 eV (17% of the gap), and the largest 1.9 eV. Counting unstable charges too, 27 of 424 states fell by over 0.1 eV. This record's values include no such further random structures.", "To scale any error here, 0.1 eV is 2% of this crystal's gap in HSE06. The tests and other runs of ours that the methods' notes cite mostly used earlier builds of the programs."], "on r²SCAN": ["Aligned by the mean electrostatic potential, HSE06's valence-band top lies 0.71 eV below r²SCAN's, and its conduction-band bottom 0.38 eV above r²SCAN's, whose gap is 3.94 eV with the supercell's settings. Unless it is said below, a deep level stays put while those edges move, so its depth changes by that edge's shift.", "With r²SCAN, VASP also relaxed the states that are stable or nearly so in a larger supercell, of 190 atoms whose images lie 13.7 Å apart, and corrected them likewise. That changed their energies by +0.01 eV at +1, +0.01 eV at 0, +0.03 eV at −1 and +0.01 eV at −2. The results include those changes, while the structures and the relaxation that follows a capture are the first cell's. Any other charge takes the change of the nearest one that was repeated. Counting from the valence-band top, the first cell alone gave (+1/0) at 3.73 eV; (0/−1) at 3.88 eV; (−1/−2) at 4.08 eV.", "At a charge of +1, it has 6 O at 1.80 to 2.09 Å, where Nb had 6 O at 1.88 to 2.14 Å. At a charge of 0, with one unpaired electron and 71% of the atoms' spin on one Mo, it has 6 O at 1.79 to 2.09 Å, where Nb had 6 O at 1.88 to 2.14 Å. At a charge of −1, with two unpaired electrons and 74% of the atoms' spin on one Mo, it has 6 O at 1.91 to 2.07 Å, where Nb had 6 O at 1.88 to 2.14 Å. At a charge of −2, with three unpaired electrons and 70% of the atoms' spin on one Mo, it has 6 O at 2.01 to 2.07 Å, where Nb had 6 O at 1.88 to 2.14 Å.", "At a charge of 0 the defect can capture a hole from the valence-band top, which frees 3.73 eV. The atoms then move, by 2.0 amu^½ Å in mass-weighted distance, and give 1.00 eV to phonons, so the emission peaks at 2.73 eV. Of that relaxation, 0.37 eV is the correction for the cell's size, mostly for the ions' polarisation beyond it. The motion and its forces are only those within the cell. By the forces that set off that motion, the phonons' mean energy is 80 meV, and so the Huang–Rhys factor is 12. That makes the band 0.66 eV wide at half its height in the cold, and 0.70 eV at 300 K. The two states' parabolas cross 1.9 eV up, which is the classical barrier to capture without light. Any error in HSE06's gap passes into these energies. Stiff modes rule the phonons' mean energy, so the Huang–Rhys factor is a lower bound. This isn't the light of a transition within Mo's own d or f shells, which wasn't calculated. The hole is taken from its band's edge, though by this method it first traps itself in this crystal, by 0.74 eV, which would lower the zero-phonon line by as much. In our tests of an earlier version of this method in GaN, emission peaks were 0.15 to 0.9 eV too low, or 4 to 26% of its gap.", "Where Mo has a partly filled d or f shell, its levels are less sure, since r²SCAN misplaces such a shell.", "These further numbers aren't settled. A state at a charge of −3 isn't counted, since some of the charge is in a band. If it is counted, then by r²SCAN's own states, at +1, 0, −1, −2 and −3, (−2/−3) lies 0.04 eV below the conduction-band bottom. A carrier in a wide orbital is counted from its band edge there, and moves with it from r²SCAN to HSE06. The energy of so spread an electron depends on the cell. At its one k-point, the perfect crystal's lowest empty level lies 0.00 eV above the conduction-band bottom.", "O₂ is taken as no richer than at 1000 K and 1 bar, and all else is at 0 K. With the Fermi level less than 3.04 eV above the valence-band top, or less than 0.71 eV below the conduction-band bottom, its energy is below zero, so it would form until it had pushed the Fermi level back.", "The charges 0 and −1 are stable by 0.09 eV at most, which is within this method's error, so they may not all be stable. In such a compound of Nb, HSE06's gap may be too wide as well as too narrow, and the levels' depths err with it. The edges' error also passes into the formation energies of charged states, and of those with a shallow or localised carrier.", "The chemical potentials rest on energies at 0 K in r²SCAN, by our DFT code, of the elements, the host and any competing phases, each relaxed within its symmetry and searched for lower magnetic states in small cells. Those phases were picked from lists of known and predicted crystals by earlier calculations and learned potentials' estimates, so one may have been missed. Unmeasured cells that seem to be only the host with a little of the guest weren't counted.", "The formation energy depends only on the difference between the two chemical potentials, and other pairs may give the same."], "on HSE06": ["Our DFT code then relaxed the perfect cell and four of the defect's structures in HSE06, on the same lattice. The perfect cell's atoms moved by up to 0.06 Å, which gained 0.96 eV, and the defect's structures were given the same moves beforehand. The valence-band top and the gap of 5.13 eV are HSE06's by our DFT code for the crystal's own cell, whose atoms were relaxed likewise, but on a k-mesh and with its symmetry kept. That widened the gap by 0.10 eV.", "At each structure's end our DFT code searched for a lower electronic state, with the net spin free. The atoms were held in that search, so it can miss a state that is lower only once they have moved. For the states that count it found none more than 0.03 eV lower.", "With r²SCAN, VASP also relaxed the states that are stable or nearly so in a larger supercell, of 190 atoms whose images lie 13.7 Å apart, and corrected them likewise. That changed their energies by +0.01 eV at +1, +0.01 eV at 0, +0.03 eV at −1 and +0.01 eV at −2. HSE06 wasn't run in that cell, and its energies at those charges are given the same changes. Any other charge takes the change of the nearest one that was repeated.", "As the Fermi level rises through the gap, the defect's charge goes from +1 to 0, then −1, then −2. (+1/0) lies 3.56 eV above the valence-band top and 1.57 eV below the conduction-band bottom. (0/−1) lies 3.80 eV above the valence-band top and 1.33 eV below the conduction-band bottom. (−1/−2) lies 4.00 eV above the valence-band top and 1.13 eV below the conduction-band bottom.", "Counting from the valence-band top, the study from r²SCAN's energies, in HSE06's gap of 5.03 eV on r²SCAN's structure, has (+1/0) at 3.73 eV; (0/−1) at 3.90 eV; (−1/−2) at 4.06 eV.", "At a charge of +1, it has 6 O at 1.77 to 2.09 Å, where Nb had 6 O at 1.84 to 2.14 Å. At a charge of 0, with one unpaired electron and 71% of the atoms' spin on one Mo, it has 6 O at 1.77 to 2.10 Å, where Nb had 6 O at 1.84 to 2.14 Å. At a charge of −1, with two unpaired electrons and 75% of the atoms' spin on one Mo, it has 6 O at 1.91 to 2.08 Å, where Nb had 6 O at 1.84 to 2.14 Å. At a charge of −2, with three unpaired electrons and 75% of the atoms' spin on one Mo, it has 6 O at 2.05 to 2.09 Å, where Nb had 6 O at 1.84 to 2.14 Å.", "The defect's own relaxation in HSE06 gained 0.03 eV at +1, 0.06 eV at 0, 0.14 eV at −1 and 0.20 eV at −2.", "At a charge of 0 the defect can capture a hole from the valence-band top, which frees 3.56 eV. The atoms then move, by 2.0 amu^½ Å in mass-weighted distance, and give 1.20 eV to phonons, so the emission peaks at 2.36 eV. Of that relaxation, 0.39 eV is the correction for the cell's size, mostly for the ions' polarisation beyond it. The motion and its forces are only those within the cell. By the forces that set off that motion, the phonons' mean energy is 84 meV, and so the Huang–Rhys factor is 14. That makes the band 0.75 eV wide at half its height in the cold, and 0.78 eV at 300 K. The two states' parabolas cross 1.2 eV up, which is the classical barrier to capture without light. Any error in HSE06's gap passes into these energies. Stiff modes rule the phonons' mean energy, so the Huang–Rhys factor is a lower bound. This isn't the light of a transition within Mo's own d or f shells, which wasn't calculated. This hybrid's light, as it's calculated here, wasn't checked against measurement.", "Where Mo has a partly filled d or f shell, its levels are less sure, since its starting structures and spins come from semilocal functionals, and a hybrid too can misplace such a shell.", "The charges 0 and −1 are stable by 0.12 eV at most, which is within this method's error, so they may not all be stable. In such a compound of Nb, HSE06's gap may be too wide as well as too narrow, and the levels' depths err with it."], "on DD-RSH-CAM": ["Our DFT code then relaxed the perfect cell and four of the defect's structures in DD-RSH-CAM, on the same lattice. The perfect cell's atoms moved by up to 0.08 Å, which gained 1.75 eV, and the defect's structures were given the same moves beforehand. The valence-band top and the gap of 6.19 eV are DD-RSH-CAM's by our DFT code for the crystal's own cell, whose atoms were relaxed likewise, but on a k-mesh and with its symmetry kept. That widened the gap by 0.16 eV. DD-RSH-CAM's share of exact exchange falls from 100% at short range to 20% at long range, which is the inverse of the crystal's electronic permittivity, and is half way between at 0.3 Å. Where a band edge is made of d levels whose shell isn't full, DD-RSH-CAM's gap can be far too wide: by 1 to 3 eV in the monoxides from MnO to NiO (Liu et al., 2020, J. Phys.: Condens. Matter 32, 015502). In our tests it is 0.7 eV too wide in TiO₂, whose shell is empty, and in LiCoO₂, whose cobalt has no moment, it is 6.5 eV where HSE06 gives 4.2.", "At each structure's end our DFT code searched for a lower electronic state, with the net spin free. The atoms were held in that search, so it can miss a state that is lower only once they have moved. For the states that count it found none more than 0.03 eV lower.", "With r²SCAN, VASP also relaxed the states that are stable or nearly so in a larger supercell, of 190 atoms whose images lie 13.7 Å apart, and corrected them likewise. That changed their energies by +0.01 eV at +1, +0.01 eV at 0, +0.03 eV at −1 and +0.01 eV at −2. DD-RSH-CAM wasn't run in that cell, and its energies at those charges are given the same changes. Any other charge takes the change of the nearest one that was repeated.", "Counting from the valence-band top, the study from r²SCAN's energies, in HSE06's gap of 5.0 eV, has (+1/0) at 3.73 eV; (0/−1) at 3.90 eV; (−1/−2) at 4.06 eV. That puts (+1/0) 1.30 eV, (0/−1) 1.13 eV and (−1/−2) 0.97 eV below HSE06's conduction-band bottom.", "At a charge of +1, it has 6 O at 1.76 to 2.09 Å, where Nb had 6 O at 1.83 to 2.13 Å. At a charge of 0, with one unpaired electron and 72% of the atoms' spin on one Mo, it has 6 O at 1.75 to 2.09 Å, where Nb had 6 O at 1.83 to 2.13 Å. At a charge of −1, with two unpaired electrons and 79% of the atoms' spin on one Mo, it has 6 O at 1.91 to 2.09 Å, where Nb had 6 O at 1.83 to 2.13 Å. At a charge of −2, with three unpaired electrons and 79% of the atoms' spin on one Mo, it has 6 O at 2.07 to 2.10 Å, where Nb had 6 O at 1.83 to 2.13 Å.", "The defect's own relaxation in DD-RSH-CAM gained 0.04 eV at +1, 0.08 eV at 0, 0.22 eV at −1 and 0.38 eV at −2.", "Of that relaxation, 0.39 eV is the correction for the cell's size, mostly for the ions' polarisation beyond it. The motion and its forces are only those within the cell. By the forces that set off that motion, the phonons' mean energy is 85 meV, and so the Huang–Rhys factor is 15. That makes the band 0.76 eV wide at half its height in the cold, and 0.79 eV at 300 K. The two states' parabolas cross 1.6 eV up, which is the classical barrier to capture without light. Any error in DD-RSH-CAM's gap passes into these energies. Stiff modes rule the phonons' mean energy, so the Huang–Rhys factor is a lower bound. This isn't the light of a transition within Mo's own d or f shells, which wasn't calculated. This hybrid's light, as it's calculated here, wasn't checked against measurement.", "Where Mo has a partly filled d or f shell, its levels are less sure, since its starting structures and spins come from semilocal functionals, and a hybrid too can misplace such a shell.", "The charges 0 and −1 are stable by 0.12 eV at most, which is within this method's error, so they may not all be stable."]}, "run_times": ["HSE06 single point, with a search for lower states, in our DFT code, 2 runs (80 atoms): 353 to 359 s each on 8 vCPUs (AMD EPYC, Intel Xeon).", "HSE06 relaxation, with a search for lower states, in our DFT code, 5 runs (80 atoms): 281 to 1,209 s each on 8 vCPUs (AMD EPYC, Intel Xeon).", "HSE06 band edges of the host in our DFT code (10 atoms): 14 s on 16 vCPUs (AMD EPYC).", "HSE06 relaxation of the host's own cell in our DFT code (10 atoms): 31 s on 8 vCPUs (AMD EPYC).", "HSE06 band edges of the host in our DFT code (10 atoms): 104 s on 8 vCPUs (Intel Xeon).", "DD-RSH-CAM single point, with a search for lower states, in our DFT code, 2 runs (80 atoms): 384 to 486 s each on 8 vCPUs (AMD EPYC, Intel Xeon).", "DD-RSH-CAM relaxation, with a search for lower states, in our DFT code, 5 runs (80 atoms): 386 to 7,786 s each on 8 vCPUs (AMD EPYC, Intel Xeon).", "DD-RSH-CAM band edges of the host in our DFT code (10 atoms): 30 s on 16 vCPUs (AMD EPYC).", "DD-RSH-CAM relaxation of the host's own cell in our DFT code (10 atoms): 57 s on 8 vCPUs (AMD EPYC).", "DD-RSH-CAM band edges of the host in our DFT code (10 atoms): 84 s on 8 vCPUs (Intel Xeon).", "HSE06 single point of a reference in our DFT code, 2 runs (1 atoms): 20 to 21 s each on 8 vCPUs (AMD EPYC).", "r²SCAN single point, with a search for lower states, in our DFT code, 5 runs (80 atoms): 29 to 89 s each on 8 vCPUs (AMD EPYC, Intel Xeon).", "r²SCAN single point of a reference in our DFT code, 2 runs (1 atoms): 4 to 5 s each on 8 vCPUs (AMD EPYC).", "G₀W₀ of the host in our DFT code (10 atoms): 11 s on 16 vCPUs (AMD EPYC).", "G₀W₀ of a doped supercell in our DFT code (80 atoms): 54 s on 16 vCPUs (AMD EPYC)."]}